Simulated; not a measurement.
{"formula": "VNi9Al2", "space_group": "P4/mmm", "property": "plasma frequency and Fermi velocity", "method": {"name": "r²SCAN", "program": "The DFT code and BoltzTraP2 26.3.1", "known_error": "In our tests on 28 metals, its plasma frequencies missed the measured ones by 13% in the median and were mostly too high, most of all in the magnets Fe and FeSn, at 1.7 and 2.6 times the measured."}, "notes": ["BoltzTraP2 interpolated the bands from 980 irreducible k-points. The sums over the Fermi surface are at 300 K, without spin–orbit coupling. The plasma frequency is Drude's, unscreened. All electrons are taken to have one mean free path λ, which isn't calculated. Correlations that make electrons heavier are left out.", "These are the figures of the magnetic order that is given, and can change much with that order."], "caution": "The crystal's structure or ground state is in some doubt; see the notes after the results.", "structure": {"cell": {"a": 3.526, "c": 10.514}, "sites": [["V", "1a", 0, 0, 0], ["Ni", "1c", 0.5, 0.5, 0], ["Ni", "2e", 0, 0.5, 0.5], ["Ni", "2h", 0.5, 0.5, 0.3324], ["Ni", "4i", 0, 0.5, 0.1631], ["Al", "2g", 0, 0, 0.3349]], "relaxed_in": "r²SCAN", "starting_structure": "a calculated one from the Materials Project"}, "values": {"plasma_frequency_eV": 2.35, "rms_fermi_velocity_1e5_m_per_s": 2.12, "resistivity_times_mean_free_path_1e-16_ohm_m2": 24.7, "lowest_plasma_frequency_eV": 1.96, "highest_plasma_frequency_eV": 2.53, "resistivity_times_mean_free_path_along_best_axis_1e-16_ohm_m2": 21.8, "resistivity_times_mean_free_path_along_worst_axis_1e-16_ohm_m2": 33.5, "spin_polarisation_of_current_percent": 1}, "ground_state": {"method": "r²SCAN", "program": "dft", "energy_above_hull_meV_per_atom": 0, "magnetic_order": "ferrimagnetic", "kind_of_order_is_decided_in_this_method": false}, "notes_on_the_results": {"notes": ["The plasma frequency is 2.53 eV in the ab plane and 1.96 along c, with a root mean square of 2.35.", "The resistivity times λ is 21.8 × 10⁻¹⁶ Ω m² in the ab plane and 33.5 along c, with a harmonic mean of 24.7.", "The mean plasma frequency is 1.68 eV for the majority spin and 1.65 eV for the minority spin, which add in squares. In these sums the two spins have 0.06 and 0.46 states per eV and atom, with root-mean-square velocities of 4.57 and 1.58 × 10⁵ m/s. With one relaxation time, the current's spin polarisation is 1%, in favour of the majority spin.", "The remaining notes are on the crystal's structure and ground state.", "The magnetic order is undecided, since the lowest states are too close to rank with confidence. DFT often gives a metal weak moments that the real one lacks, so this one's may not be real."]}, "run_times": {"this_property": ["r²SCAN single point with band energies, 9 runs (12 atoms, 784 k-points, spin-polarised): from 17 s (bands at 72 k-points) to 38 s (bands at 320 k-points) on 16 vCPUs (AMD EPYC), summing to 4.1 min.", "BoltzTraP2, band interpolation and Boltzmann transport, 4 runs (12 atoms): from 6 s (20 bands, 72 irreducible k-points) to 13 s (21 bands, 980 irreducible k-points) on 4 vCPUs, summing to 32 s.", "Together these used 68 vCPU-minutes."]}}